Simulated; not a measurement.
{"material": "amorphous SiO₂/largely crystalline HfO₂ with an oxide layer of 75% Ge and 25% Ti", "family": "dipole layers between amorphous silica and largely crystalline hafnia", "design": {"dopant": "Ge", "codopant": "Ti", "share": 25}, "added_cations_1e14_per_cm2": {"Ge": 5.44, "Ti": 1.81}, "method": "Learned potentials made this structure. NEP89 quenched the two films, and PET-MAD relaxed them, and then, with every mass set to 25 u, melted the middle of the stack at 5000 K, held it at 3200 K for 4.5 ps, cooled it to 1400 K in 9 ps and then to 100 K, and relaxed it. r²SCAN at 500 eV (PAW, Γ point, dipole correction) then relaxed it for up to 12 steps, towards 0.12 eV/Å. Atoms tagged 0 stayed where the potentials put them, and those tagged 2 moved as one body. The undoped stacks' and crystalline oxides' values were calculated beforehand in the DFT code, with the same PAW files. A threshold shift is the vacuum step of a blank, which is the same stack with a layer of HfO₂, less this stack's.", "check_against_measurements": "This method missed its check: for six elements, differences between mean shifts were 0.32 V off, where 0.25 was allowed and predicting no change gives 0.44. That supports a large change's direction, and not its size. The other quantities are unchecked. No measured shift was compared for Ge. Measured with Ti alone, in other stacks: about +0.25 V for 1 nm of its oxide (Maeng et al., Applied Physics Letters 96, 082905, 2010).", "limits": "There is no silicon channel, gate metal or fixed charge, and the layer was put at the interface by hand. The potentials have no explicit long-range electrostatics. PET-MAD's energies favour large dipoles more than r²SCAN's do, so it probably exaggerates differences between layers. The slab's free faces can set its gap. The melt's height is fixed by an assumed volume for each oxide, which the added thickness mostly repeats.", "note": "This is one small glass. Its step scatters from glass to glass by 0.6 to 1.2 V, depending on the layer, so only the mean of many is a prediction. A state's shares are as the DFT code divides it among the atoms, and another division would give other shares.", "zero_of_the_shifts": "The blank only adds HfO₂ to HfO₂, which should shift nothing, yet its vacuum step lies 0.26 ± 0.05 V from that of the stack with no layer, for an unknown cause. So the zero of these shifts is unsure by about that much, and those from the blank were mostly more negative than the measured ones. This layer's mean shift is negative from the blank and positive from the stack with no layer, so the calculation doesn't show which way it moves a threshold.", "threshold_shift_of_all_cells_V": {"mean": -0.03, "standard_error": 0.064, "cells": 124, "mean_from_the_stack_with_no_layer": 0.237}, "r2SCAN": {"vacuum_step_hafnia_less_silica_eV": -1.359, "slab_gap_eV": 3.267, "highest_filled_state_shares": {"O": 0.95, "Si": 0.0, "Hf": 0.04, "Ge": 0.0, "Ti": 0.0}, "lowest_empty_state_shares": {"O": 0.21, "Si": 0.0, "Hf": 0.06, "Ge": 0.01, "Ti": 0.73}, "threshold_shift_V": 0.391, "largest_force_left_eV_per_angstrom": 0.1, "dopants": {"Ge": {"effective_coordination_number": 4.08, "oxygen_bond_angstrom": 1.775, "share_of_its_oxygens_on_Si": 0.23, "share_of_its_oxygens_on_Hf": 0.64}, "Ti": {"effective_coordination_number": 4.38, "oxygen_bond_angstrom": 1.894, "share_of_its_oxygens_on_Si": 0.0, "share_of_its_oxygens_on_Hf": 0.89}}, "Si_O_Si_bridges": 44, "oxygens_on_one_Si": 8, "O_O_bonds": 0}, "structure_from_the_learned_potentials": {"cell_angstrom": [10.5, 10.5, 29.0], "elements": "O O O Si O O Si O O Si Si Si O O Si Si O Si O Si O Si Si Si O O Si O Si O O O Si Si O O Si O O Si O O Si O O O O O O O O O O Si O Si Si O O Si O O O O O O O O Si O O O O Hf Hf O O O O O O O O Hf Hf O O Hf O O O Hf O O O O Hf Hf O O O O Hf O Hf O O O Hf O Hf Hf O O O O O Hf Hf Hf O O O Hf Hf O O Hf O Hf O O O Hf O Hf O O O O Hf O Hf O O O O O Ge O O Ge O O Ge Ti O O Ge O O O O Ge Ti Ge O O", "tags": "011011110011110001000010000011011101011110111101000011001110011110001010212112212221211212111111112222111222212212111221122122111222221121122211111111111111111111111111", "positions_angstrom": [[9.99, 1.163, 5.265], [8.717, 1.968, 12.732], [7.306, 10.239, 16.153], [6.334, 0.602, 7.055], [0.164, 8.604, 9.125], [7.523, 4.111, 13.481], [9.007, 3.491, 13.181], [0.83, 9.525, 11.198], [8.33, 4.993, 7.757], [7.31, 4.896, 9.021], [0.023, 1.379, 9.061], [4.367, 8.695, 9.747], [6.934, 8.874, 10.301], [0.012, 2.581, 10.143], [10.016, 8.405, 7.645], [2.273, 7.023, 6.875], [2.165, 5.665, 5.977], [7.552, 7.473, 10.779], [5.89, 4.426, 8.341], [10.462, 2.546, 6.054], [2.137, 4.033, 8.046], [7.879, 7.685, 5.831], [3.21, 4.801, 12.044], [8.198, 4.75, 6.14], [9.816, 9.944, 7.144], [5.176, 10.099, 6.503], [4.969, 8.501, 6.725], [7.59, 0.715, 6.036], [7.889, 9.692, 14.779], [7.12, 6.331, 9.714], [8.616, 7.689, 7.269], [4.618, 9.281, 16.168], [9.885, 4.048, 10.412], [9.732, 9.405, 10.767], [2.608, 6.528, 8.4], [8.28, 4.018, 10.001], [9.007, 10.452, 5.819], [2.116, 5.839, 12.652], [2.904, 4.765, 10.453], [6.466, 10.363, 9.949], [2.795, 8.827, 9.482], [3.49, 7.952, 6.28], [5.216, 6.974, 12.345], [9.123, 7.836, 10.804], [9.484, 0.24, 9.696], [9.507, 9.876, 14.656], [8.546, 9.016, 5.068], [9.824, 4.284, 12.021], [6.987, 0.029, 8.42], [0.841, 7.789, 6.924], [8.214, 6.169, 5.298], [1.482, 3.083, 5.693], [4.555, 7.745, 11.047], [7.918, 0.639, 12.342], [6.249, 7.796, 5.987], [5.566, 3.624, 6.942], [1.985, 5.169, 9.186], [6.831, 7.053, 12.166], [1.433, 0.534, 9.033], [2.477, 4.132, 6.461], [10.492, 2.224, 7.637], [9.823, 3.57, 14.564], [6.959, 0.923, 11.054], [4.851, 10.238, 10.002], [4.695, 5.431, 12.252], [5.664, 2.043, 7.255], [4.088, 3.887, 6.314], [4.992, 8.235, 8.313], [1.444, 9.565, 9.703], [6.736, 4.058, 5.894], [0.402, 5.145, 9.695], [9.41, 3.754, 5.71], [3.588, 0.575, 21.918], [8.764, 0.504, 19.802], [2.176, 5.832, 22.403], [0.109, 6.806, 14.418], [2.358, 9.43, 20.222], [8.797, 2.333, 23.883], [8.799, 9.329, 23.884], [8.186, 3.45, 18.065], [1.061, 0.582, 22.118], [6.312, 4.083, 22.118], [0.739, 9.333, 23.93], [8.441, 7.644, 19.744], [10.093, 0.581, 23.51], [2.608, 0.766, 18.19], [7.201, 2.709, 15.962], [2.177, 9.332, 22.404], [1.028, 2.099, 16.59], [8.798, 5.833, 23.885], [5.17, 1.088, 17.798], [8.799, 4.194, 19.852], [8.075, 2.364, 20.385], [0.235, 3.841, 19.624], [1.905, 7.49, 18.432], [5.4, 3.757, 17.962], [3.579, 7.506, 19.759], [4.142, 4.03, 19.806], [8.84, 7.576, 21.926], [3.547, 9.33, 23.876], [8.841, 0.577, 21.927], [0.738, 2.333, 23.931], [6.002, 9.768, 17.541], [4.749, 5.956, 19.665], [3.985, 4.606, 16.503], [6.313, 0.584, 22.118], [3.587, 4.079, 21.92], [1.059, 4.082, 22.115], [4.84, 7.582, 23.505], [2.237, 5.8, 20.286], [7.428, 9.333, 22.411], [2.175, 2.333, 22.403], [7.532, 9.382, 20.314], [5.986, 2.332, 23.932], [5.292, 4.594, 15.037], [0.096, 0.936, 19.018], [2.372, 4.981, 15.349], [4.84, 0.581, 23.504], [10.093, 4.081, 23.509], [9.222, 4.085, 16.367], [9.929, 6.26, 19.359], [1.062, 7.581, 22.117], [6.314, 7.583, 22.12], [3.991, 0.716, 19.739], [4.84, 4.082, 23.504], [5.987, 5.831, 23.932], [4.317, 6.602, 16.59], [0.375, 8.634, 15.251], [9.857, 7.995, 16.806], [7.427, 2.333, 22.41], [3.545, 2.33, 23.874], [3.547, 5.833, 23.875], [0.74, 5.831, 23.93], [10.092, 7.581, 23.509], [2.537, 2.312, 20.231], [1.322, 2.545, 18.587], [3.589, 7.578, 21.919], [2.758, 4.133, 18.255], [9.899, 9.072, 19.444], [8.838, 4.08, 21.927], [7.428, 5.833, 22.412], [5.987, 9.334, 23.931], [1.147, 9.541, 18.601], [7.486, 0.889, 18.34], [4.742, 9.222, 19.207], [8.164, 5.688, 16.294], [7.113, 10.46, 13.583], [3.056, 3.344, 12.759], [3.66, 2.276, 14.023], [2.648, 0.86, 14.315], [7.37, 7.959, 17.928], [1.698, 6.147, 14.304], [8.968, 9.978, 12.044], [2.395, 7.791, 14.854], [6.345, 3.354, 14.516], [2.345, 1.024, 16.181], [1.446, 9.803, 16.532], [4.84, 7.627, 13.773], [6.574, 2.384, 17.706], [5.099, 2.295, 20.144], [7.64, 8.055, 14.939], [0.309, 4.784, 17.29], [5.381, 2.137, 13.677], [8.226, 7.392, 16.449], [1.034, 5.728, 18.775], [4.128, 7.824, 15.366], [7.614, 5.82, 20.29], [3.61, 2.587, 15.807]]}, "structure_after_r2SCAN": {"cell_angstrom": [10.5, 10.5, 29.0], "elements": "O O O Si O O Si O O Si Si Si O O Si Si O Si O Si O Si Si Si O O Si O Si O O O Si Si O O Si O O Si O O Si O O O O O O O O O O Si O Si Si O O Si O O O O O O O O Si O O O O Hf Hf O O O O O O O O Hf Hf O O Hf O O O Hf O O O O Hf Hf O O O O Hf O Hf O O O Hf O Hf Hf O O O O O Hf Hf Hf O O O Hf Hf O O Hf O Hf O O O Hf O Hf O O O O Hf O Hf O O O O O Ge O O Ge O O Ge Ti O O Ge O O O O Ge Ti Ge O O", "tags": "011011110011110001000010000011011101011110111101000011001110011110001010212112212221211212111111112222111222212212111221122122111222221121122211111111111111111111111111", "positions_angstrom": [[9.99, 1.163, 5.265], [8.665, 2.266, 12.634], [7.119, 10.996, 16.156], [6.334, 0.602, 7.055], [0.139, 8.589, 9.124], [7.21, 4.302, 13.242], [8.773, 3.819, 13.082], [0.768, 9.58, 11.226], [8.33, 4.993, 7.757], [7.31, 4.896, 9.021], [0.017, 1.426, 9.087], [4.321, 8.783, 9.698], [6.893, 8.941, 10.325], [0.018, 2.642, 10.166], [10.016, 8.405, 7.645], [2.273, 7.023, 6.875], [2.165, 5.665, 5.977], [7.521, 7.544, 10.825], [5.89, 4.426, 8.341], [10.462, 2.546, 6.054], [2.137, 4.033, 8.046], [7.879, 7.685, 5.831], [3.022, 5.229, 12.076], [8.198, 4.75, 6.14], [9.816, 9.944, 7.144], [5.176, 10.099, 6.503], [4.969, 8.501, 6.725], [7.59, 0.715, 6.036], [7.69, 10.324, 14.839], [7.205, 6.328, 9.785], [8.616, 7.689, 7.269], [4.553, 9.916, 16.089], [9.835, 4.1, 10.365], [9.652, 9.554, 10.888], [2.608, 6.528, 8.4], [8.242, 3.935, 9.94], [9.007, 10.452, 5.819], [2.025, 6.443, 12.525], [2.787, 4.952, 10.501], [6.438, 10.424, 9.933], [2.745, 8.875, 9.455], [3.49, 7.952, 6.28], [5.138, 7.234, 12.387], [9.071, 7.994, 10.931], [9.456, 0.3, 9.728], [9.306, 10.538, 14.732], [8.546, 9.016, 5.068], [9.675, 4.538, 11.926], [6.987, 0.029, 8.42], [0.841, 7.789, 6.924], [8.214, 6.169, 5.298], [1.482, 3.083, 5.693], [4.514, 7.907, 11.034], [7.856, 0.931, 12.29], [6.249, 7.796, 5.987], [5.566, 3.624, 6.942], [1.933, 5.202, 9.159], [6.754, 7.186, 12.209], [1.395, 0.548, 9.071], [2.477, 4.132, 6.461], [10.492, 2.224, 7.637], [9.476, 4.096, 14.494], [6.93, 1.063, 10.959], [4.821, 10.324, 9.925], [4.542, 5.718, 12.355], [5.664, 2.043, 7.255], [4.088, 3.887, 6.314], [4.992, 8.235, 8.313], [1.364, 9.56, 9.713], [6.736, 4.058, 5.894], [0.33, 5.176, 9.593], [9.41, 3.754, 5.71], [3.334, 1.515, 21.916], [8.509, 1.425, 19.813], [1.922, 6.772, 22.401], [0.011, 7.605, 14.218], [2.118, 10.384, 20.222], [8.542, 3.273, 23.881], [8.544, 10.269, 23.882], [7.967, 4.256, 18.058], [0.806, 1.522, 22.116], [6.058, 5.024, 22.116], [0.484, 10.273, 23.928], [8.176, 8.546, 19.744], [9.838, 1.522, 23.508], [2.272, 1.737, 18.126], [7.012, 3.373, 15.967], [1.922, 10.272, 22.401], [0.372, 2.969, 16.653], [8.543, 6.774, 23.883], [4.935, 1.869, 17.8], [8.513, 5.096, 19.837], [7.765, 3.281, 20.382], [-0.063, 4.726, 19.761], [1.66, 8.415, 18.428], [5.169, 4.555, 17.942], [3.322, 8.408, 19.759], [3.898, 4.895, 19.815], [8.586, 8.516, 21.924], [3.292, 10.27, 23.874], [8.586, 1.518, 21.925], [0.484, 3.273, 23.929], [5.783, 10.551, 17.517], [4.462, 6.842, 19.69], [3.746, 5.333, 16.459], [6.058, 1.524, 22.116], [3.333, 5.019, 21.918], [0.805, 5.022, 22.113], [4.586, 8.522, 23.503], [1.923, 6.744, 20.28], [7.174, 10.273, 22.409], [1.92, 3.273, 22.401], [7.268, 10.291, 20.299], [5.732, 3.272, 23.929], [5.063, 5.096, 15.016], [-0.138, 1.867, 19.121], [2.165, 5.783, 15.273], [4.585, 1.521, 23.501], [9.838, 5.022, 23.507], [9.122, 4.621, 16.36], [9.654, 7.168, 19.306], [0.807, 8.521, 22.115], [6.059, 8.524, 22.118], [3.714, 1.616, 19.672], [4.586, 5.022, 23.502], [5.732, 6.772, 23.93], [4.161, 7.282, 16.54], [0.213, 9.325, 15.253], [9.716, 8.553, 16.743], [7.172, 3.273, 22.408], [3.291, 3.27, 23.872], [3.293, 6.773, 23.873], [0.486, 6.771, 23.928], [9.838, 8.521, 23.507], [2.293, 3.259, 20.202], [1.003, 3.575, 18.598], [3.335, 8.518, 21.916], [2.553, 5.022, 18.252], [9.612, 9.983, 19.391], [8.583, 5.02, 21.925], [7.173, 6.773, 22.41], [5.732, 10.274, 23.929], [0.864, 10.509, 18.655], [7.27, 1.729, 18.318], [4.472, 10.075, 19.177], [8.108, 6.288, 16.222], [6.95, 10.949, 13.544], [2.706, 3.862, 12.89], [3.307, 2.841, 14.158], [2.181, 1.51, 14.432], [7.19, 8.679, 17.894], [1.595, 6.932, 14.139], [8.89, 10.213, 12.128], [2.302, 8.553, 14.766], [6.095, 3.83, 14.495], [1.746, 1.89, 16.218], [1.094, 10.617, 16.599], [4.74, 8.045, 13.731], [6.352, 3.196, 17.702], [4.84, 3.155, 20.136], [7.416, 8.707, 15.014], [0.131, 5.47, 17.408], [5.016, 2.545, 13.917], [8.062, 7.983, 16.466], [0.782, 6.696, 18.758], [4.033, 8.475, 15.285], [7.356, 6.735, 20.295], [3.103, 3.317, 15.888]]}, "run_times": ["melt and quench of 2 cells with the learned potential PET-MAD, 64 runs (168 atoms): 2,478 to 6,967 s each on 4 vCPUs (AMD EPYC, Intel Xeon).", "r²SCAN relaxation, 127 runs (168 atoms): 91 to 1,007 s each on 16 vCPUs (AMD EPYC, Intel Xeon).", "HSE06 single point, 4 runs (168 atoms): 656 to 1,028 s each on 16 vCPUs (AMD EPYC, Intel Xeon)."]}